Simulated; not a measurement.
{"formula": "ZnBr2", "space_group": "I4_1/acd", "property": "orbital make-up of the electronic states", "method": {"name": "r²SCAN+rVV10, with Löwdin's projections of the states", "program": "our DFT code", "known_error": "In our tests on 61 crystals, our DFT code and VASP agreed within 0.05 eV on a centre and 1 point on a share nine times in ten, but another choice of orbitals often changes a share by 10 to 60% of itself, and typically moves a centre by 0.1 eV, or by 0.3 for an early metal's d and 0.7 for a metal's p."}, "notes": ["Our DFT code projects the states on free atoms' orbitals, made orthogonal by Löwdin's method, and our own script averages over energy, so counts and shares are approximate.", "A shell's centre is the mean energy of the middle 80% of its filled states, over all its element's atoms, and its marks are the means around their 10% and 90% points. Its count includes its share of the bonds, so a formally empty shell has one too.", "In our tests against measurement (in arXiv:1505.05245 and arXiv:2007.11150), r²SCAN put the d states of Zn and Cd 1.6 to 3.2 eV too high.", "Energies are from the valence-band top, and states are counted down to −17 eV. A shell may have gaps between its marks, so its centre is a mean and needn't be a level. Weight in a distant band can pull a mark far out, and the centre too.", "The shares of the highest filled and the lowest empty state are means over any states that are degenerate with them. Those within 0.3 eV can differ, since a flatter band nearby can outweigh that state.", "These states are calculated without spin–orbit coupling, which would split Br 4p.", "The remaining notes are on the crystal's structure and ground state.", "The gap of a halide in r²SCAN+rVV10 is typically 25 to 35% too narrow, by our tests."], "caution": "Some of these results are doubtful; see the notes after them.", "structure": {"origin_choice": 2, "cell": {"a": 11.204, "c": 21.837}, "sites": [["Zn", "32g", 0.1159, 0.1244, 0.3128], ["Br", "16d", 0, 0.25, 0.0042], ["Br", "16e", 0.2429, 0, 0.25], ["Br", "32g", 0.0082, -0.0015, 0.8755]], "relaxed_in": "r²SCAN+rVV10", "starting_structure": "a measured one from the Crystallography Open Database"}, "values": {"filled_shells": {"Zn 3d": {"electrons_per_atom": 10.0, "centre_eV": -5.54, "lower_mark_eV": -5.8, "upper_mark_eV": -4.8}, "Br 4p": {"electrons_per_atom": 5.6, "centre_eV": -1.61, "lower_mark_eV": -4.1, "upper_mark_eV": -0.4}}, "shares_within_0.3_eV_of_the_valence_band_top_percent": {"Br 4p": 96, "Zn 3d": 3, "the rest": 1}, "shares_within_0.3_eV_of_the_conduction_band_bottom_percent": {"Br 4p": 22, "the rest": 78}, "shares_of_the_highest_filled_state_percent": {"Br 4p": 95, "Zn 3d": 4}, "shares_of_the_lowest_empty_state_percent": {"Br 4p": 20, "the rest": 80}}, "ground_state": {"method": "r²SCAN+rVV10", "program": "our DFT code", "energy_above_hull_meV_per_atom": 0, "magnetic_order": "none"}, "notes_on_the_results": {"notes": ["The rest of the states lies in shells that aren't named, such as most elements' outer s, or in no orbital, as between the atoms. At the conduction-band bottom it is so large that the named shells are a poor description. Most metals' empty p shells aren't projected on, so their neighbours' counts and shares take in part of that weight."]}, "run_times": {"this_property": ["Our DFT code, r²SCAN+rVV10 single point with density of states (48 atoms, 3×3×3 k-mesh, 6×6×6 k-mesh for the density of states): 2.1 min on 16 vCPUs (AMD EPYC)."]}}